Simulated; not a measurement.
{"formula": "Cu8AuZn4", "space_group": "Pmm2", "property": "orbital make-up of the electronic states", "method": {"name": "r²SCAN, with Löwdin's projections of the states", "program": "our DFT code", "known_error": "In our tests on 61 crystals, our DFT code and VASP agreed within 0.05 eV on a centre and 1 point on a share nine times in ten, but another choice of orbitals often changes a share by 10 to 60% of itself, and typically moves a centre by 0.1 eV, or by 0.3 for an early metal's d and 0.7 for a metal's p."}, "notes": ["Our DFT code projects the states on free atoms' orbitals, made orthogonal by Löwdin's method, and our own script averages over energy, so counts and shares are approximate.", "A shell's centre is the mean energy of the middle 80% of its filled states, over all its element's atoms, and its marks are the means around their 10% and 90% points. Its count includes its share of the bonds, so a formally empty shell has one too.", "In our tests against measurement (in arXiv:1505.05245 and arXiv:2007.11150), r²SCAN put the d states of Zn and Cd 1.6 to 3.2 eV too high.", "Energies are from the Fermi level, and states are counted down to −12 eV, or −17 for Zn 3d. A shell may have gaps between its marks, so its centre is a mean and needn't be a level. Weight in a distant band can pull a mark far out, and the centre too.", "Densities of states are of both spins, and are converged to about 5%, except beside narrow peaks and in dips. Those at the Fermi level are averaged over about 0.1 eV, so beside a steep edge they take in its tail.", "These states are calculated without spin–orbit coupling, which would split Au 5d."], "caution": "Some of these results are doubtful; see the notes after them.", "structure": {"cell": {"a": 2.69, "b": 4.125, "c": 15.076}, "sites": [["Cu", "1a", 0, 0, 0], ["Cu", "1a", 0, 0, 0.2798], ["Cu", "1b", 0, 0.5, 0.0948], ["Cu", "1b", 0, 0.5, 0.7106], ["Cu", "1c", 0.5, 0, 0.4144], ["Cu", "1c", 0.5, 0, 0.6825], ["Cu", "1d", 0.5, 0.5, 0.245], ["Cu", "1d", 0.5, 0.5, 0.5631], ["Au", "1a", 0, 0, 0.8322], ["Zn", "1a", 0, 0, 0.5481], ["Zn", "1b", 0, 0.5, 0.3971], ["Zn", "1c", 0.5, 0, 0.1407], ["Zn", "1d", 0.5, 0.5, 0.9367]], "relaxed_in": "r²SCAN", "starting_structure": "a calculated one from the Alexandria database"}, "values": {"filled_shells": {"Cu 3d": {"electrons_per_atom": 9.8, "centre_eV": -3.1, "lower_mark_eV": -4.5, "upper_mark_eV": -2.0}, "Au 5d": {"electrons_per_atom": 9.7, "centre_eV": -4.77, "lower_mark_eV": -6.4, "upper_mark_eV": -2.6}, "Zn 3d": {"electrons_per_atom": 10.0, "centre_eV": -7.67, "lower_mark_eV": -8.1, "upper_mark_eV": -7.0}}, "states_at_the_fermi_level_per_eV_per_atom": 0.27, "mean_states_per_eV_per_atom_in_ranges_from_the_fermi_level": {"−1.5 to 0 eV": 0.34, "−0.3 to 0 eV": 0.31, "0 to 0.3 eV": 0.26, "0 to 1.5 eV": 0.23}, "shares_at_the_fermi_level_percent": {"Cu 3d": 19, "Au 5d": 3, "Zn 3d": 1, "the rest": 77}, "states_at_the_fermi_level_per_eV_per_atom_of_its_element": {"Cu 3d": 0.086, "Au 5d": 0.096, "Zn 3d": 0.007}}, "ground_state": {"method": "r²SCAN", "program": "our DFT code", "energy_above_hull_meV_per_atom": 72, "magnetic_order": "none"}, "notes_on_the_results": {"notes": ["Within 1.5 eV of the Fermi level the density of states, per eV and atom and averaged over about 0.1 eV, is highest (0.43) at the lower end of that range. Within 1.5 eV of the Fermi level it is lowest (0.21) at +1.40 eV.", "The rest of the states lies in shells that aren't named, such as most elements' outer s, or in no orbital, as between the atoms. At the Fermi level it is so large that the named shells are a poor description. Most metals' empty p shells aren't projected on, so their neighbours' counts and shares take in part of that weight.", "The remaining notes are on the crystal's structure and ground state.", "The crystal's relaxation moved far from the starting structure."]}, "run_times": {"this_property": ["Our DFT code, r²SCAN single point with density of states (13 atoms, 351 k-points, 1,920-point k-mesh for the density of states): 98 s on 16 vCPUs (Intel Xeon)."]}}